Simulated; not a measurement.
{"formula": "K2NaAs2", "space_group": "C2/c", "property": "magnetic ground state among collinear orders", "method": {"name": "r²SCAN+rVV10", "program": "dft", "known_error": "On metals with no moment on V to Ni or in an f shell in our tests, it told rightly whether a magnet has a net moment or is an antiferromagnet in 4 of 7, gave moments to 7 of 18 that have no magnetic order, and made weak magnets' moments several times too large. Its competing phases and elements may have used any of our builds. Put on one zero, their energies agreed within 0.13 meV per atom in nine of ten, but about one magnetic run in fifty ended in another state."}, "notes": ["The moments are spins alone, and a site's is that within a sphere whose radius is about 0.4 of its atom's shortest bond."], "caution": "Some of these results are doubtful; see the notes after them.", "values": {"magnetic_order": "ferromagnetic", "kind_of_order_is_decided_in_this_method": false, "net_moment_μB_per_formula_unit": 1.0, "magnetisation_T": 0.076, "site_moments_μB": {"As": 0.17}, "spin_polarisation_at_fermi_level_percent": -97, "whole_band_gap_of_the_insulating_spin_eV": 1.09, "list_of_orders": [{"order": "parallel spins", "energy_meV_per_magnetic_atom": 0}, {"order": "spins opposed in all of the As–As pairs at 3.98 Å and none at 4.91 Å", "energy_meV_per_magnetic_atom": 1.5}, {"order": "spins opposed in none of the As–As pairs at 3.98 Å and half at 4.91 Å (0.2 μB on only 3/4 of the As)", "energy_meV_per_magnetic_atom": 13.4}, {"order": "no moments", "energy_meV_per_magnetic_atom": 41}]}, "structure": {"cell": {"a": 10.967, "b": 6.472, "c": 8.811, "beta": 101.52}, "sites": [["K", "8f", 0.1492, 0.1517, 0.1422], ["Na", "4e", 0, 0.5913, 0.25], ["As", "8f", 0.1528, 0.3328, 0.5047]], "relaxed_in": "r²SCAN+rVV10", "starting_structure": "a calculated one from the Alexandria database"}, "ground_state": {"method": "r²SCAN+rVV10", "program": "dft", "energy_above_hull_meV_per_atom": 79}, "notes_on_the_results": {"notes": ["By their coarse meshes of k-points, the list's energies can be several meV off.", "The polarisation is averaged over about 0.1 eV, and is negative since it favours the minority spin.", "The magnetic order is undecided, since the lowest states are too close to rank with confidence. One of them has opposed spins and no net moment, and the values are for another. DFT often gives a metal weak moments that the real one lacks, so this one's may not be real.", "This is the lowest state found from 12 collinear starts. The list's distances and energies, per As, are from rougher runs with fewer k-points, on the structure relaxed from parallel spins. With the two compared states relaxed and with the full k-points, the best other state lies 0.9 meV per As higher.", "It is a half-metal, with its gap in the majority spin."]}}